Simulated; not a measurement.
{"formula": "ZnMnAsO6", "space_group": "P-31c", "property": "magnetocrystalline anisotropy and orbital moments", "method": {"name": "r²SCAN with spin–orbit coupling, by second variation with a local stand-in for r²SCAN's exchange–correlation kernel in the spins' response", "program": "dft", "known_error": "On 20 ferromagnetic metals in our tests, given their measured structures and orders, it had the measured easy direction for 15 and the anisotropy constant within a factor of two for 10, but another order can reverse its sign."}, "notes": ["The finest k-mesh has 2,560 points, with 105 empty bands and a smearing of 0.1 eV.", "The remaining notes are on the crystal's structure and ground state.", "r²SCAN+U can choose the wrong magnetic order, or give one to a crystal that really has none."], "caution": "The crystal's structure or ground state is in some doubt; see the notes after the results.", "values": {"anisotropy_constant_MJ_per_m3": null}, "structure": {"cell": {"a": 4.853, "c": 8.722}, "sites": [["Zn", "2b", 0, 0, 0], ["Mn", "2c", "1/3", "2/3", 0.25], ["As", "2d", "2/3", "1/3", 0.25], ["O", "12i", 0.0088, 0.3633, 0.6352]], "relaxed_in": "r²SCAN+U (U = 1.7 eV on Mn)", "starting_structure": "a calculated one from the Alexandria database"}, "ground_state": {"method": "r²SCAN+U", "program": "dft", "energy_above_hull_meV_per_atom": 101, "magnetic_order": "ferromagnetic"}, "notes_on_the_results": {"notes": ["None of the figures below is given as a value, since it is an oxide or a halide that comes out as a metal, which is often false and then spoils the anisotropy.", "Spin–orbit coupling is added to the collinear state by second variation. In r²SCAN the spin moments within atomic spheres are Mn 2.31, O −0.11 μB. This calculation leaves out the U, so its moments and gap differ from the ground state's. The net spin moment gives μ₀M = 0.26 T.", "The easy axis comes out as c. Spins at right angles to it, along [1 −1 0], cost 0.067 meV per magnetic atom more, so K = 0.121 MJ/m³, to within about 0.004 from the k-points and their smearing.", "Orbital moments within atomic spheres, in second variation, with the spins along c and then along [1 −1 0], and positive where parallel to the atom's spin: Mn −0.015 and −0.016 μB.", "The remaining notes are on the crystal's structure and ground state.", "The crystal comes out as a metal with its U, which suits insulators: a U favours moments, and an order of charges or orbitals that would open a gap can be missed."]}, "run_times": {"this_property": ["r²SCAN single point with force-theorem magnetic anisotropy, 2 runs (18 atoms, 320 k-points, spin-polarised): 40 s and 1.8 min (2,560-point k-mesh for the non-self-consistent bands) on 16 vCPUs (AMD EPYC).", "pymatgen, Ewald sums of magnetic dipoles: 2 s on 4 vCPUs (AMD EPYC).", "Together these used 39 vCPU-minutes."]}}